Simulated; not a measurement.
{"formula": "CsCuRu2O8", "space_group": "R-3", "property": "Bader charges", "method": {"name": "r²SCAN+U (U = 3 eV on Cu), with Bader's analysis of the density", "program": "our DFT code", "known_error": "In our tests on over 100 crystals, our DFT code's and VASP's mean charges of an element differed by 0.01 e in the median, and by about 0.3 e at most, in perchlorates, where our DFT code's match a calculation with all the electrons."}, "notes": ["A Bader charge is not an oxidation state: in a salt it's usually smaller, and in an alloy it also counts how the atoms share the space.", "Our own script averages the atoms' charges, and gives any maximum of the density on a bond between two like atoms of a non-metal or metalloid to those atoms.", "Electrons between the atoms, as in an electride, count as an atom's unless the density has a maximum there.", "The remaining notes are on the crystal's structure and ground state.", "r²SCAN+U can choose the wrong magnetic order, or give one to a crystal that really has none."], "caution": "The crystal's structure or ground state is in some doubt; see the notes after the results.", "structure": {"cell": {"a": 5.15, "c": 26.564}, "sites": [["Cs", "3a", 0, 0, 0], ["Cu", "3b", 0, 0, 0.5], ["Ru", "6c", 0, 0, 0.2321], ["O", "6c", 0, 0, 0.2974], ["O", "18f", -0.002, 0.3537, 0.122]], "relaxed_in": "r²SCAN+U (U = 3 eV on Cu)", "starting_structure": "a calculated one from the Alexandria database"}, "values": {"mean_charges_e": {"Cs": 0.92, "Cu": 1.19, "Ru": 2.2, "O": -0.81}, "mean_basin_volumes_Å3": {"Cs": 36.5, "Cu": 8.9, "Ru": 12.2, "O": 16.1}}, "ground_state": {"method": "r²SCAN+U", "program": "our DFT code", "energy_above_hull_meV_per_atom": 62, "magnetic_order": "ferrimagnetic", "kind_of_order_is_decided_in_this_method": false}, "notes_on_the_results": {"notes": ["The basins leave out 2% of the cell, where the density is under 0.001 electrons per bohr³.", "The remaining notes are on the crystal's structure and ground state.", "The magnetic order is undecided, since the lowest states are too close to rank with confidence.", "The crystal comes out as a metal with its U, which suits insulators: a U favours moments, and an order of charges or orbitals that would open a gap can be missed.", "The ground state leaves out spin–orbit coupling, which is strong on Ru, and can change or remove the moments, and with them the order and any gap."]}, "run_times": {"this_property": ["Our DFT code, r²SCAN+U single point with Bader charges (12 atoms, 512 k-points, spin-polarised): 61 s on 16 vCPUs (Intel Xeon)."]}}